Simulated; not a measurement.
{"formula": "CsErCdTe3", "space_group": "Cmcm", "property": "dielectric response", "method": {"name": "r²SCAN perturbation theory for the field, and r²SCAN+rVV10 finite displacements for the vibrations, at 0 K", "program": "our DFT code", "known_error": "In our tests against measurements, in r²SCAN, electronic permittivities of main-group and closed-shell compounds were typically 4% too high (65 crystals), and static ones under 20 were 4% off (85, mostly measured at room temperature), but no tested crystal had 4f in the core without being an oxide."}, "notes": ["The indices and the reflectance, at normal incidence, hold well below the gap and above the vibrations, and the polarisability is by Clausius and Mossotti's relation. A single permittivity is a mean over directions, and the single index and the reflectance follow from the mean electronic permittivity. The principal indices are listed lowest first, and the birefringence is their spread.", "Tensors have x along a and y in the plane of a and b, and a Born tensor is that of the atom at its site's listed position, with a row for each direction of the field. An element's sites are numbered in the structure's order.", "The listed frequencies are harmonic, at Γ and transverse, with each degenerate set given once. Stability away from Γ wasn't calculated.", "The values leave out spin–orbit coupling.", "The remaining notes are on the crystal's structure and ground state.", "Er is calculated as trivalent, with its 4f electrons held in the core, so their moment and levels are left out. Its PAW file is pslibrary's, regenerated with an added f projector that was set by agreement with VASP.", "The gap in r²SCAN+rVV10 is typically 20 to 30% too narrow, by our tests.", "With spin–orbit coupling a gap in r²SCAN+rVV10 is usually too narrow, so it needn't be nearer the real one than the gap without.", "The ground state's values with spin–orbit coupling are our DFT code's without it, plus the changes that VASP finds in r²SCAN, since our DFT code can't add it with our PAW files that hold 4f electrons in the core."], "caution": "The crystal's structure or ground state is in some doubt; see the notes after the results.", "structure": {"cell": {"a": 4.465, "b": 16.732, "c": 11.707}, "sites": [["Cs", "4c", 0, 0.2511, 0.25], ["Er", "4a", 0, 0, 0], ["Cd", "4c", 0, 0.5416, 0.25], ["Te", "4c", 0, 0.9362, 0.25], ["Te", "8f", 0, 0.3762, 0.5435]], "relaxed_in": "r²SCAN+rVV10", "starting_structure": "a measured one from the Crystallography Open Database"}, "values": {"static_permittivity": 11.7, "electronic_permittivity": 6.07, "ionic_permittivity": 5.64, "refractive_index": 2.46, "principal_refractive_indices": [2.196, 2.563, 2.611], "birefringence": 0.415, "reflectance_below_the_gap": 0.179, "electronic_polarisability_Å3_per_formula_unit": 32.8, "static_permittivity_tensor": [[13.5, 0, 0], [0, 7.32, 0], [0, 0, 14.3]], "electronic_permittivity_tensor": [[6.57, 0, 0], [0, 4.82, 0], [0, 0, 6.82]], "born_charges_e": [{"site": "Cs", "mean": 1.42, "tensor": [[1.08, 0, 0], [0, 1.88, 0], [0, 0, 1.3]]}, {"site": "Er", "mean": 3.52, "tensor": [[4.51, 0, 0], [0, 1.71, 0.29], [0, 0.23, 4.33]]}, {"site": "Cd", "mean": 1.56, "tensor": [[1.87, 0, 0], [0, 0.82, 0], [0, 0, 1.99]]}, {"site": "Te1", "mean": -2.2, "tensor": [[-2.18, 0, 0], [0, -1.2, 0], [0, 0, -3.22]]}, {"site": "Te2", "mean": -2.15, "tensor": [[-2.64, 0, 0], [0, -1.61, 0.06], [0, 0.1, -2.2]]}], "infrared_active_frequencies_cm-1": [31, 50, 54, 55, 56, 67, 69, 90, 96, 104, 121, 124, 130, 133, 164, 171], "permittivity_that_each_adds": [0.0, 0.04, 0.12, 0.01, 0.12, 0.56, 0.49, 0.0, 2.04, 1.71, 0.01, 0.01, 0.09, 0.23, 0.12, 0.08], "other_optical_frequencies_cm-1": [38, 39, 39, 48, 56, 59, 64, 85, 87, 96, 98, 109, 122, 129, 132, 144, 168], "highest_polar_longitudinal_frequency_cm-1": 176}, "ground_state": {"method": "r²SCAN+rVV10", "program": "our DFT code", "energy_above_hull_meV_per_atom": 0, "magnetic_order_without_4f_moments": "none"}, "notes_on_the_results": {"notes": ["Of the 5.64 that the ions add to the mean permittivity, 2.04 comes from the vibration at 96 cm⁻¹ (kinetic energy 54% Er and 45% Te), 1.71 from that at 104 cm⁻¹ (58% Te and 33% Er) and 0.56 from that at 67 cm⁻¹ (36% Te, 34% Er and 24% Cd). The lowest vibration that adds 0.1 or more is at 54 cm⁻¹ (50% Cs, 28% Te and 21% Er), and adds 0.12. The polar vibrations' mean frequency, weighted by what each adds and taken over inverse squares, is 89 cm⁻¹.", "The lowest optical vibration's kinetic energy is 41% Te, 31% Er and 27% Cs, and the highest one's 49% Cd and 43% Te.", "The structure's symmetry forbids piezoelectricity.", "The remaining notes are on the crystal's structure and ground state.", "The ground state's band edges weren't searched for again with spin–orbit coupling, so its gap with that may be too wide."]}, "run_times": {"this_property": ["Our DFT code, r²SCAN+rVV10 finite-difference Γ-point phonons with their ground state (12 atoms, 48 k-points): 7.5 min on 16 vCPUs (AMD EPYC).", "Our DFT code, r²SCAN DFPT permittivity and Born charges with their ground state (12 atoms, 48 k-points, 256-point k-mesh for the field's response in a reduced basis): 3.3 min on 16 vCPUs (AMD EPYC).", "Together these used 2.9 vCPU-hours."]}}